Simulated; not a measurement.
{"formula": "Zr2Fe3Ru", "space_group": "P6_3/mmc", "property": "optical response and colour of a metal", "method": {"name": "r²SCAN", "program": "dft", "known_error": "In our tests on 21 metals, its reflectance near 633 nm missed the measured one by 4 percentage points in the median, but by 19 to 28 in copper, TiN and AuAl₂, and in an earlier test by 38 in VN."}, "notes": ["The spectrum is that of independent particles, without local fields or spin–orbit coupling. The free electrons' damping isn't calculated, but taken as 0.1 eV. The transitions between bands are smeared by 0.1 eV, and their lifetimes, which would smooth peaks and dips, are left out.", "A reflectance is a flat surface's at normal incidence, and the colour is that of its mirror reflection in daylight. They and ε are means over polarisations. The film is free-standing and has that mean ε, and the sunlight is AM1.5G. The sphere is far smaller than the wavelength, and a value for a range is a mean over photon energy. The dip is the lowest clear local minimum from 390 to 750 nm, and its place is only rough.", "These are the figures of the magnetic order that is given, and can change much with that order. The plasma energy and colour can be far off if the moments are false.", "The lowest plasmon is taken as the first energy at which ε₁ rises through zero with an ε₂ under 2, or under 5 if that zero is sharp. The strongest peak of energy loss can lie far higher. Over 8 eV ε₁ often grazes zero, so the plasmon can be many eV wide, and another zero could have counted. Its energy hasn't been tested against measurement.", "The remaining notes are on the crystal's structure and ground state.", "r²SCAN puts the magnetic metals Cr, Fe and Co too low in energy beside many of their compounds, so one that has been made can seem unstable, most of all where that element is among its competing phases.", "r²SCAN can give a metal moments that are too large, or that the real one lacks, and can choose the wrong order."], "values": {"unscreened_plasma_energy_of_free_electrons_eV": 2.81, "least_unscreened_plasma_energy_over_polarisations_eV": 2.4, "polarisation_of_plasmon_and_onset": "along c", "lowest_plasmon_eV": 17.42, "interband_onset_eV": null, "reflectance_percent": {"450 nm": 57, "550 nm": 58, "633 nm": 61, "650 nm": 61}, "permittivity_at_633_nm": {"ε1": -0.97, "ε2": 31}, "dip_in_reflectance": {"wavelength_nm": 410, "reflectance_percent": 53}, "interband_ε2": {"0.5 eV": 70, "0.75 eV": 56, "1 eV": 44, "1.25 eV": 35, "1.5 eV": 35, "2 eV": 30, "3 eV": 18, "5 eV": 11}, "plasmonic_quality_−ε1/ε2_at_633_nm": 0.03, "colour_CIELAB": {"L*": 81, "a*": 2, "b*": 2, "C*": 3}, "sunlight_absorbed_by_an_opaque_piece_percent": 40, "daylight_through_a_10_nm_film_percent": 17, "width_of_hyperbolic_range_eV": 0.0, "absorption_of_a_small_sphere_in_water_um2_per_um3": {"400 to 700 nm": 11, "700 to 1350 nm": 3.6}, "mean_interband_ε2_from_800_to_2500_nm": 46}, "structure": {"cell": {"a": 5.028, "c": 8.423}, "sites": [["Zr", "4f", "1/3", "2/3", 0.0617], ["Fe", "6h", 0.8302, 0.6604, 0.25], ["Ru", "2a", 0, 0, 0]], "relaxed_in": "r²SCAN", "starting_structure": "a calculated one from the Alexandria database"}, "ground_state": {"method": "r²SCAN", "program": "dft", "energy_above_hull_meV_per_atom": 80, "magnetic_order": "ferrimagnetic"}, "notes_on_the_results": {"notes": ["The free electrons' plasma energy is 2.81 eV (2.4 across c and 3.5 along c). The plasmon is given for light polarised along c, where the crystal conducts best. That polarisation's ε₁ first rises through zero at 0.45 eV, but with an ε₂ of 61 that is too damped to count as a plasmon. The lowest zero that is sharp, or has little loss, is the plasmon at 17.42 eV.", "For light polarised along c, the ε₂ of the transitions between bands is already over 1 at 0.3 eV, the lowest energy that is looked at, so no onset is given. A clear window, in which it stays under 1 just above the plasmon, is looked for only where the plasmon lies under 5 eV.", "At 633 nm, by axis, ε is −1.9 + 30i across c and 0.91 + 34i along c.", "The absorption of a small sphere of it in water has no strong, clear peak between 0.5 and 5 eV, but rises to 48 μm² per μm³ by 5 eV. The sphere's plasmon needs ε₁ near −3.5 and a small ε₂.", "From 2.28 eV to 2.72 eV, ε₁ is negative for one polarisation and positive for another, and that is the widest of several such stretches. But to count as hyperbolic it has to be larger in size than ε₂ in both, and no such range is 0.05 eV wide. Within that stretch it comes nearest at 2.48 eV, where ε is 2.1 + 22i across c and −5.7 + 24i along c."]}, "run_times": {"this_property": ["r²SCAN single point with independent-particle optics (12 atoms, 600 k-points, 215 bands, k·p interpolation between the k-points, spin-polarised): 1.9 min on 16 vCPUs (Intel Xeon)."]}}